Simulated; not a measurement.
{"series": "Fluorite oxides with 2 Er on cation sites and 1 anion vacancy, in a cell of 32 formula units, as a (111) film at -2% strain", "what_changes": "the host", "about": "These values are gathered from the members' own records, and the series may have further members that aren't given here. A pair of members is compared in the methods that have both. The methods disagree on it if two put it in opposite orders, each by more than any stated margin, and it's otherwise too close to tell if one is within that margin. Signs are counted likewise. A percentage is null where the mean size is within the margin. Agreement between methods doesn't show that they're right.", "quantities": [{"quantity": "the tetragonal (P4₂/nmc) phase's energy over that of the polar phase in the film's named orientation, in meV per formula unit"}, {"quantity": "the best-oriented polar phase's energy over that of the polar phase in the film's named orientation, in meV per formula unit"}, {"quantity": "the polar phase's gap, in eV", "methods_and_checks": ["DFT, from structures that the learned potential PET-MAD proposed. Each semilocal functional has its own relaxations, and any other method is a single point on those of r²SCAN+rVV10. A film is a bulk cell, strained from its own composition's stress-free polar phase. The gap counts a defect's level. The nearest checks against measurements follow. The HSE06 gap, against a film of Hf0.5Zr0.5O2: 6% too high on 1 value (mark 10%). This met our marks."], "members": [{"member": "Hf0.5Zr0.5O2", "r²SCAN+rVV10": 3.76, "r²SCAN": 3.84, "PBEsol": 3.35, "LDA": 3.32, "HSE06": 4.87}, {"member": "HfO2", "r²SCAN+rVV10": 3.75, "r²SCAN": 3.84, "PBEsol": 3.35, "LDA": 3.3, "HSE06": 4.87}, {"member": "ZrO2", "r²SCAN+rVV10": 3.69, "r²SCAN": 3.76, "PBEsol": 3.29, "LDA": 3.26, "HSE06": 4.79}], "agreement": {"margin": 0.03, "all methods": {"on_each_member's_sign": {"agree": 3, "disagree": 0}, "on_each_pair's_order": {"agree": 2, "disagree": 0, "too_close_to_tell": 1}}, "r²SCAN against r²SCAN+rVV10": {"on_each_member's_sign": {"agree": 3, "disagree": 0}, "on_each_pair's_order": {"agree": 2, "disagree": 0, "too_close_to_tell": 1}, "mean_difference": 0.08, "mean_absolute_difference_as_percent_of_the_mean_size": 2.1, "mean_absolute_difference_in_changes_between_members_as_percent_of_their_mean_size": 28.6}, "PBEsol against r²SCAN+rVV10": {"on_each_member's_sign": {"agree": 3, "disagree": 0}, "on_each_pair's_order": {"agree": 2, "disagree": 0, "too_close_to_tell": 1}, "mean_difference": -0.403, "mean_absolute_difference_as_percent_of_the_mean_size": 10.8, "mean_absolute_difference_in_changes_between_members_as_percent_of_their_mean_size": 14.3}, "LDA against r²SCAN+rVV10": {"on_each_member's_sign": {"agree": 3, "disagree": 0}, "on_each_pair's_order": {"agree": 2, "disagree": 0, "too_close_to_tell": 1}, "mean_difference": -0.44, "mean_absolute_difference_as_percent_of_the_mean_size": 11.8, "mean_absolute_difference_in_changes_between_members_as_percent_of_their_mean_size": 28.6}, "HSE06 against r²SCAN+rVV10": {"on_each_member's_sign": {"agree": 3, "disagree": 0}, "on_each_pair's_order": {"agree": 2, "disagree": 0, "too_close_to_tell": 1}, "mean_difference": 1.11, "mean_absolute_difference_as_percent_of_the_mean_size": 29.7, "mean_absolute_difference_in_changes_between_members_as_percent_of_their_mean_size": 28.6}}}, {"quantity": "the barrier to uniform reversal by the tetragonal structure, in meV per formula unit"}, {"quantity": "the barrier to uniform reversal across the cation planes, in meV per formula unit"}, {"quantity": "the barrier on the lowest free path found, in meV per formula unit"}, {"quantity": "the polarisation that reverses by the tetragonal structure, in μC/cm²", "methods_and_checks": ["DFT, from structures that the learned potential PET-MAD proposed. Each semilocal functional has its own relaxations, and any other method is a single point on those of r²SCAN+rVV10. A film is a bulk cell, strained from its own composition's stress-free polar phase. The nearest checks against measurements follow, for r²SCAN+rVV10. The polarisation by the tetragonal route, against spontaneous ones inferred from Y-doped HfO2 films: 12% off on 3 values (mark 20%). This met our marks. That polarisation, against √3 times the remanent one of (111) HfO2 films with Ce, Y or Zr: 2.1 times as large on 5 values (mark 20%); the changes are 46% off; 2 of 2 go the right way. This missed our marks. A remanent value counts only the part of a film that is polar and switches."], "members": [{"member": "Hf0.5Zr0.5O2", "r²SCAN+rVV10": 52.2, "r²SCAN": 50.5, "PBEsol": 52.6, "LDA": 54.2}, {"member": "HfO2", "r²SCAN+rVV10": 52.7, "r²SCAN": 50.9, "PBEsol": 52.8, "LDA": 54.8}, {"member": "ZrO2", "r²SCAN+rVV10": 50.9, "r²SCAN": 49.2, "PBEsol": 51.4, "LDA": 52.2}], "agreement": {"margin": 0.3, "all methods": {"on_each_member's_sign": {"agree": 3, "disagree": 0}, "on_each_pair's_order": {"agree": 2, "disagree": 0, "too_close_to_tell": 1}}, "r²SCAN against r²SCAN+rVV10": {"on_each_member's_sign": {"agree": 3, "disagree": 0}, "on_each_pair's_order": {"agree": 3, "disagree": 0}, "mean_difference": -1.73, "mean_absolute_difference_as_percent_of_the_mean_size": 3.3, "mean_absolute_difference_in_changes_between_members_as_percent_of_their_mean_size": 5.6}, "PBEsol against r²SCAN+rVV10": {"on_each_member's_sign": {"agree": 3, "disagree": 0}, "on_each_pair's_order": {"agree": 2, "disagree": 0, "too_close_to_tell": 1}, "mean_difference": 0.333, "mean_absolute_difference_in_changes_between_members_as_percent_of_their_mean_size": 22.2}, "LDA against r²SCAN+rVV10": {"on_each_member's_sign": {"agree": 3, "disagree": 0}, "on_each_pair's_order": {"agree": 3, "disagree": 0}, "mean_difference": 1.8, "mean_absolute_difference_as_percent_of_the_mean_size": 3.5, "mean_absolute_difference_in_changes_between_members_as_percent_of_their_mean_size": 44.4}}}, {"quantity": "the polarisation that reverses across the cation planes, in μC/cm²", "methods_and_checks": ["DFT, from structures that the learned potential PET-MAD proposed. Each semilocal functional has its own relaxations, and any other method is a single point on those of r²SCAN+rVV10. A film is a bulk cell, strained from its own composition's stress-free polar phase. The nearest checks against measurements follow, for r²SCAN+rVV10. The polarisation by the tetragonal route, against spontaneous ones inferred from Y-doped HfO2 films: 12% off on 3 values (mark 20%). This met our marks. That polarisation, against √3 times the remanent one of (111) HfO2 films with Ce, Y or Zr: 2.1 times as large on 5 values (mark 20%); the changes are 46% off; 2 of 2 go the right way. This missed our marks. A remanent value counts only the part of a film that is polar and switches."], "members": [{"member": "Hf0.5Zr0.5O2", "r²SCAN+rVV10": 65.4, "r²SCAN": 66.6, "PBEsol": 65.4, "LDA": 65.5}, {"member": "HfO2", "r²SCAN+rVV10": 66.0, "r²SCAN": 67.4, "PBEsol": 66.1, "LDA": 66.0}, {"member": "ZrO2", "r²SCAN+rVV10": 65.6, "r²SCAN": 67.0, "PBEsol": 65.8, "LDA": 66.7}], "agreement": {"margin": 0.3, "all methods": {"on_each_member's_sign": {"agree": 3, "disagree": 0}, "on_each_pair's_order": {"agree": 1, "disagree": 1, "too_close_to_tell": 1}}, "r²SCAN against r²SCAN+rVV10": {"on_each_member's_sign": {"agree": 3, "disagree": 0}, "on_each_pair's_order": {"agree": 2, "disagree": 0, "too_close_to_tell": 1}, "mean_difference": 1.33, "mean_absolute_difference_as_percent_of_the_mean_size": 2.0, "mean_absolute_difference_in_changes_between_members_as_percent_of_their_mean_size": 33.3}, "PBEsol against r²SCAN+rVV10": {"on_each_member's_sign": {"agree": 3, "disagree": 0}, "on_each_pair's_order": {"agree": 1, "disagree": 0, "too_close_to_tell": 2}, "mean_difference": 0.1, "mean_absolute_difference_as_percent_of_the_mean_size": 0.2, "mean_absolute_difference_in_changes_between_members_as_percent_of_their_mean_size": 33.3}, "LDA against r²SCAN+rVV10": {"on_each_member's_sign": {"agree": 3, "disagree": 0}, "on_each_pair's_order": {"agree": 1, "disagree": 1, "too_close_to_tell": 1}, "mean_difference": 0.4, "mean_absolute_difference_in_changes_between_members_as_percent_of_their_mean_size": 183.3}}}]}